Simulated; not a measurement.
{"formula": "MnP2S6", "space_group": "C2", "property": "phonon spectrum", "method": {"name": "harmonic phonons by finite displacements in r²SCAN+rVV10", "program": "The DFT code for the forces and phonopy 4.13 for the dynamical matrices, with our own scripts for the force constants, their interpolation and the sums", "known_error": "In our tests of r²SCAN on magnetic insulators, mostly with a U, the highest optical frequency at Γ, without any longitudinal shift, was typically 1% from the measured one and at worst 35% (17 crystals), and the entropy, which lacks the spins' part, up to 22% too low (4). Those tests had phonopy's usual interpolation, and not this one, which hasn't been tested against measurement. It's least sure for the softest sound waves, which it can make too stiff or too soft, and so for the displacements, above all in layers, chains or molecules."}, "notes": ["The force constants are from frozen waves at 6 distinct wavevectors, on a superlattice that is at least 11 Å across.", "The sums over the modes are given whether or not the crystal survives to each temperature, and leave out anharmonicity, thermal expansion and the spins' part.", "An instability between the calculated wavevectors could be missed, as could a weak one to a uniform strain.", "The Debye temperature is that of a Debye spectrum with the same mean frequency, and can lie far from the usual one, which rests on the sound waves.", "Wavevectors q are in the reciprocal axes of the conventional cell. After ≡ comes the shortest equivalent one.", "The remaining notes are on the crystal's structure and ground state.", "Without a U, the gap in r²SCAN+rVV10 of a compound with moments on an open d shell can be several times too narrow.", "r²SCAN+rVV10 can choose the wrong magnetic order, or give one to a crystal that really has none."], "caution": "Some of these results are doubtful; see the notes after them.", "values": {"has_imaginary_modes": false, "highest_frequency_cm-1": 594, "optical_frequencies_at_gamma_cm-1": [108, 110, 145, 159, 161, 165, 188, 207, 208, 225, 226, 257, 276, 276, 294, 294, 351, 379, 435, 550, 552, 570, 575, 590], "frequencies_at_zone_boundary_cm-1": {"q = (0, 0, 1/2)": [26, 30, 62, 107, 110, 146, 156, 161, 162, 188, 207, 208, 225, 226, 248, 276, 277, 294, 294, 358, 380, 436, 549, 554, 571, 574, 591], "q = (1, 0, 0) ≡ (0, 1, 0)": [56, 82, 101, 132, 136, 145, 155, 162, 166, 171, 178, 208, 225, 230, 256, 260, 268, 310, 311, 319, 378, 444, 550, 560, 568, 588, 594], "q = (1/2, 1/2, 0)": [63, 84, 103, 131, 136, 141, 153, 159, 166, 173, 178, 208, 222, 233, 258, 262, 268, 309, 313, 317, 378, 445, 549, 563, 570, 587, 591], "q = (1/2, 1/2, 1/2)": [66, 87, 101, 128, 134, 145, 155, 157, 167, 172, 178, 208, 218, 235, 258, 261, 263, 308, 314, 321, 379, 445, 550, 562, 571, 583, 594], "q = (1, 0, 1/2) ≡ (0, 1, 1/2)": [75, 90, 98, 128, 134, 144, 151, 155, 166, 173, 175, 208, 220, 237, 256, 264, 266, 308, 308, 322, 379, 446, 554, 561, 568, 583, 593]}, "dispersion_cm-1": {"(ζ, 0, 0)": {"ζ = 0": [0, 0, 0, 108, 110, 145, 159, 161, 165, 188, 207, 208, 225, 226, 257, 276, 276, 294, 295, 351, 379, 435, 550, 552, 570, 575, 590], "ζ = 1/2*": [68, 96, 112, 119, 135, 141, 144, 155, 163, 175, 189, 203, 224, 231, 259, 264, 272, 305, 313, 319, 377, 445, 550, 560, 576, 582, 591], "ζ = 1": [56, 82, 101, 132, 136, 145, 155, 162, 166, 171, 178, 208, 225, 230, 256, 260, 268, 310, 311, 319, 378, 444, 550, 560, 568, 588, 594]}, "(0, ζ, 0)": {"ζ = 0": [0, 0, 0, 108, 110, 145, 159, 161, 165, 188, 207, 208, 225, 226, 257, 276, 276, 294, 295, 351, 379, 435, 550, 552, 570, 575, 590], "ζ = 1/2*": [35, 58, 94, 121, 122, 138, 147, 151, 167, 191, 201, 209, 220, 224, 256, 268, 272, 301, 304, 336, 380, 440, 551, 556, 569, 581, 592], "ζ = 1": [56, 82, 101, 132, 136, 145, 155, 162, 166, 171, 178, 208, 225, 230, 256, 260, 268, 310, 311, 319, 378, 444, 550, 560, 568, 588, 594]}, "(0, 0, ζ)": {"ζ = 0": [0, 0, 0, 108, 110, 145, 159, 161, 165, 188, 207, 208, 225, 226, 257, 276, 276, 294, 295, 351, 379, 435, 550, 552, 570, 575, 590], "ζ = 1/4*": [19, 22, 43, 107, 110, 145, 157, 162, 162, 188, 207, 208, 225, 226, 252, 276, 276, 294, 294, 354, 380, 436, 550, 553, 571, 574, 591], "ζ = 1/2": [26, 30, 62, 107, 110, 146, 156, 161, 162, 188, 207, 208, 225, 226, 248, 276, 277, 294, 294, 358, 380, 436, 549, 554, 571, 574, 591]}}, "density_of_states": {"bin_width_cm-1": 40, "percent_of_modes": [1, 5, 7, 16, 10, 12, 11, 8, 3, 4, 1, 3, 0, 6, 12]}, "mean_frequency_cm-1": 279, "mean_frequency_by_element_cm-1": {"Mn": 220, "P": 408, "S": 246}, "debye_temperature_of_the_mean_frequency_K": 535, "widest_gap_cm-1": 103, "branch_groups": [{"branches": 14, "range_cm-1": [0, 237], "kinetic_energy_percent": {"S": 73, "P": 14, "Mn": 13}}, {"branches": 3, "range_cm-1": [248, 277], "kinetic_energy_percent": {"S": 90}}, {"branches": 3, "range_cm-1": [294, 358], "kinetic_energy_percent": {"S": 61, "Mn": 35}}, {"branches": 1, "range_cm-1": [376, 381], "kinetic_energy_percent": {"S": 89, "P": 10}}, {"branches": 1, "range_cm-1": [435, 446], "kinetic_energy_percent": {"S": 74, "P": 25}}, {"branches": 5, "range_cm-1": [549, 594], "kinetic_energy_percent": {"P": 66, "S": 34}}], "zero_point_energy_meV_per_atom": 51.9, "vibrational_free_energy_meV_per_atom": {"50 K": 52, "100 K": 49, "200 K": 37, "298 K": 16, "600 K": -88, "1000 K": -282}, "vibrational_entropy_J_per_K_mol_atoms": {"50 K": 1.8, "100 K": 6.8, "200 K": 16.7, "298 K": 24.4, "600 K": 40.2, "1000 K": 52.6}, "isochoric_heat_capacity_J_per_K_mol_atoms": {"50 K": 4.0, "100 K": 10.6, "200 K": 17.8, "298 K": 20.9, "600 K": 23.8, "1000 K": 24.5}, "isochoric_specific_heat_at_298_K_J_per_g_K": 0.609, "mean_on_site_force_constant_N_per_m": {"Mn": 184, "P": 374, "S": 150}, "rms_displacement_along_one_axis_at_298_K_Å": {"Mn": 0.092, "P": 0.093, "S": 0.109}, "rms_displacement_along_one_axis_at_0_K_Å": {"Mn": 0.043, "P": 0.047, "S": 0.055}, "rms_displacement_by_axis_at_298_K_Å": {"Mn": {"a": 0.083, "b": 0.084, "c": 0.106}, "P": {"a": 0.085, "b": 0.087, "c": 0.104}, "S": {"a": 0.101, "b": 0.102, "c": 0.122}}}, "structure": {"cell": {"a": 5.838, "b": 10.119, "c": 6.648, "beta": 106.48}, "sites": [["Mn", "2a", 0, 0, 0], ["P", "4c", 0.0549, 0.6671, 0.1684], ["S", "4c", 0.2249, 0.8428, 0.247], ["S", "4c", 0.231, 0.0057, 0.7564], ["S", "4c", 0.2418, 0.1523, 0.2439]], "relaxed_in": "r²SCAN+rVV10", "starting_structure": "a calculated one from the Alexandria database"}, "ground_state": {"method": "r²SCAN+rVV10", "program": "dft", "energy_above_hull_meV_per_atom": 40, "magnetic_order": "antiferromagnetic", "kind_of_order_is_decided_in_this_method": false}, "notes_on_the_results": {"notes": ["For the interpolation, each force constant is shared among its pair's periodic images, with weights that fall as the seventh power of their distance, and the shares are then adjusted to meet Born and Huang's conditions of rotational invariance and zero stress. That leaves the modes at the superlattice's own wavevectors as they were calculated.", "No Born charges could be had, so the LO–TO splitting is left out near Γ, and the top of each band of modes may be too low. So may the highest frequency, and any gap between the bands may be too wide or not be real.", "The zone's boundary is listed only where a wave doubles the cell. The softest mode there has 62% of its kinetic energy on S, 20% on P and 18% on Mn, and moves the atoms mostly along b.", "The displacements are rough, since they rest on long waves that slide layers, chains or molecules past one another.", "The forces are those of its calculated antiferromagnetic order at 0 K.", "The dispersion's lines are in the reciprocal axes of the conventional cell, and run from Γ up to the wave that doubles the primitive cell. A point with * is interpolated, which is least sure for the lowest branches, and can make a real mode imaginary, or an imaginary one real. Without the LO–TO splitting, its longitudinal modes may be too low at ζ = 0, and any interpolated point is less sure.", "The remaining notes are on the crystal's structure and ground state.", "The magnetic order is undecided, since the lowest states are too close to rank with confidence.", "The gap depends on the order: in r²SCAN+rVV10 and on the same k-points, another state, with a net moment of 3.0 μB per formula unit, has a gap that is 0.14 eV narrower."]}, "run_times": {"this_property": ["r²SCAN+rVV10 single point, 125 runs (spin-polarised): from 15 s (18 atoms, 144 k-points) to 67 s (36 atoms, 72 k-points) on 16 vCPUs (AMD EPYC), summing to 82 min.", "PBEsol+U single point, 12 runs (18 atoms, spin-polarised): from 9 s (16 k-points, light settings) to 23 s (30 k-points) on 4 vCPUs (AMD EPYC), summing to 3.0 min.", "PBEsol+U single point (18 atoms, 128 k-points, spin-polarised): 15 s on 16 vCPUs (AMD EPYC).", "PBEsol+U search for the lowest filling of the orbitals, 2 runs (18 atoms, 9 k-points, spin-polarised, light settings): 7 to 20 s each on 4 vCPUs (AMD EPYC).", "PBEsol+U relaxation, 2 runs (18 atoms, spin-polarised): 23 s (120 k-points, 2 steps) and 26 s (50 k-points, 11 steps) on 16 vCPUs (AMD EPYC).", "PBEsol+U single point with band energies, 3 runs (18 atoms, 120 k-points, spin-polarised): from 21 s (bands at 34 k-points) to 34 s (bands at 122 k-points) on 16 vCPUs (AMD EPYC), summing to 79 s.", "phonopy, phonon spectrum and thermal properties from given force constants (9 atoms): 2 s on 4 vCPUs (Intel Xeon).", "phonopy, phonon spectrum and thermal properties from given force constants (9 atoms): 2 s on 1 vCPU (Intel Xeon).", "phonopy, phonon density of states from given force constants (9 atoms): 1 s on 1 vCPU (Intel Xeon).", "phonopy, phonon dispersion from given force constants (9 atoms): 1 s on 1 vCPU (Intel Xeon).", "Together these used 23 vCPU-hours."]}}